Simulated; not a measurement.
{"formula": "PdIn", "space_group": "Pm-3m", "property": "relaxed structure and ground state", "method": {"name": "r²SCAN+D3", "program": "dft", "in_general": "The crystal is relaxed with density functional theory in a plane-wave PAW code, using r²SCAN+D3, with spin. That is r²SCAN, a meta-GGA functional, with the D3(BJ) correction for dispersion forces. DFT starts from a learned potential's guess (PET-MAD or PET-OMat) where that lies near the starting structure, and from the starting structure too where the guess goes far. A few collinear magnetic orders are tried wherever a moment survives, and the relaxation keeps the starting symmetry unless such an order lowers it. All this is at 0 K, for perfectly ordered crystals, without zero-point energy, spin–orbit coupling or a Hubbard U. D3 adds an attraction between pairs of atoms, whose strength goes by their elements and their numbers of neighbours. It is used with Becke–Johnson damping and without its three-body term. D4 has one, but its pair terms differ too, since they depend on charges and have other fitted numbers. In the binding between layers, chains or molecules, that difference outweighed the triples in about half of 38 crystals that we compared. For some elements the pairs' strength can change abruptly with the number of neighbours, which put steps of up to 75 meV per atom in the energies of their measured crystals as we scaled the cells. Such steps turned up with Cr, Mn, Fe, Co, Ni, Ge, Mo, Tc, Ru, Pd, In, Sn, W, Re, Tl and Pb, though seldom with some of them."}, "notes": ["The dispersion term of r²SCAN+D3 can change abruptly with an atom's number of neighbours. As we scaled measured crystals' cells, this put steps of up to 2 meV per atom in the energies of some with Pd, and of up to 5 meV per atom in the energies of some with In. We didn't check this crystal or its elements' references for such a step. One could make its cell and energy wrong."], "structure": {"cell": {"a": 3.248}, "sites": [["Pd", "1a", 0, 0, 0], ["In", "1b", 0.5, 0.5, 0.5]], "relaxed_in": "r²SCAN+D3", "starting_structure": "a calculated one from the Materials Project", "before_relaxation": {"space_group": "Pm-3m", "cell": {"a": 3.272}, "sites": [["Pd", "1a", 0, 0, 0], ["In", "1b", 0.5, 0.5, 0.5]]}}, "values": {"volume_Å3_per_atom": 17.13, "density_g_per_cm3": 10.72, "formation_energy_eV_per_atom": -0.586, "band_gap_eV": 0.0, "magnetic_order": "none"}, "notes_on_the_results": {"notes": ["Relaxed PdIn: space group Pm-3m, 2 atoms in the primitive cell, 17.13 Å³ per atom, 10.72 g/cm³", "Neighbours: Pd has 8 In at 2.81 Å and 6 Pd at 3.25 Å. In has 8 Pd at 2.81 Å and 6 In at 3.25 Å.", "Formation energy: −0.586 eV per atom, from fcc Pd (space group Fm-3m, ferromagnetic in r²SCAN+D3, unlike the real metal; the moments lower it by about 10 meV per atom) and fcc In (space group Fm-3m, not its usual form).", "Magnetism: no moments. No lower state came from starting with parallel spins.", "Band gap (r²SCAN+D3): none, so it is a metal. The density of states at the Fermi level, averaged over about 0.1 eV, is 0.30 per eV per atom."]}, "run_times": {"this_calculation": ["r²SCAN+D3 single point, 4 runs (2 atoms): from 3 s (256 k-points, spin-polarised) to 4 s (1,458 k-points, spin-polarised, light settings) on 4 vCPUs (AMD EPYC), summing to 15 s.", "r²SCAN+D3 relaxation, 2 runs (2 atoms, 5 steps): 6 s (2,916 k-points) and 8 s (6,912 k-points) on 4 vCPUs (AMD EPYC).", "r²SCAN+D3 single point with band energies (2 atoms, 1,372 k-points, bands at 204 k-points): 4 s on 4 vCPUs (AMD EPYC).", "s-dftd3, D3 dispersion energies at several volumes (2 atoms): 1 s on 4 vCPUs (Intel Xeon).", "Together these used 2.3 vCPU-minutes."]}}